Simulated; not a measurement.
{"formula": "Rb2GdYTe4", "space_group": "P-3m1", "property": "orbital make-up of the electronic states", "method": {"name": "r²SCAN+rVV10, with Löwdin's projections of the states", "program": "our DFT code", "known_error": "In our tests on 61 crystals, our DFT code and VASP agreed within 0.05 eV on a centre and 1 point on a share nine times in ten, but another choice of orbitals often changes a share by 10 to 60% of itself, and typically moves a centre by 0.1 eV, or by 0.3 for an early metal's d and 0.7 for a metal's p."}, "notes": ["Our DFT code projects the states on free atoms' orbitals, made orthogonal by Löwdin's method, and our own script averages over energy, so counts and shares are approximate.", "A shell's centre is the mean energy of the middle 80% of its filled states, over all its element's atoms, and its marks are the means around their 10% and 90% points. Its count includes its share of the bonds, so a formally empty shell has one too.", "r²SCAN puts Gd's filled 4f states about 3 eV too high, and its empty ones too low.", "Energies are from the valence-band top, and states are counted down to −12 eV, or −17 for Rb 4p, Gd 5d, Y 4d, Te 5s and Te 5p. A shell may have gaps between its marks, so its centre is a mean and needn't be a level. Weight in a distant band can pull a mark far out, and the centre too.", "The shares of the highest filled and the lowest empty state are means over any states that are degenerate with them. Those within 0.3 eV can differ, since a flatter band nearby can outweigh that state.", "The rest of the states lies in shells that aren't named, such as most elements' outer s, or in no orbital, as between the atoms. Most metals' empty p shells aren't projected on, so their neighbours' counts and shares take in part of that weight.", "The d shells of Gd and Y are wide enough to take in part of the neighbours' states, so their weight in the filled states can be too high.", "These states are calculated without spin–orbit coupling, which would split Gd 4f, Rb 4p and Te 5p.", "The remaining notes are on the crystal's structure and ground state.", "The gap in r²SCAN+rVV10 is typically 20 to 30% too narrow, by our tests.", "With spin–orbit coupling a gap in r²SCAN+rVV10 is usually too narrow, so it needn't be nearer the real one than the gap without.", "r²SCAN+rVV10 can choose the wrong magnetic order, or give one to a crystal that really has none."], "structure": {"cell": {"a": 4.499, "c": 16.927}, "sites": [["Rb", "2d", "1/3", "2/3", 0.2508], ["Gd", "1a", 0, 0, 0], ["Y", "1b", 0, 0, 0.5], ["Te", "2d", "1/3", "2/3", 0.6005], ["Te", "2d", "1/3", "2/3", 0.8979]], "relaxed_in": "r²SCAN+rVV10", "starting_structure": "a calculated one from the Open Quantum Materials Database"}, "values": {"filled_shells": {"Rb 4p": {"electrons_per_atom": 6.0, "centre_eV": -11.15, "lower_mark_eV": -11.3, "upper_mark_eV": -10.7}, "Gd 5d": {"electrons_per_atom": 1.8, "centre_eV": null, "lower_mark_eV": null, "upper_mark_eV": -1.1}, "Gd 4f": {"electrons_per_atom": 7.1, "centre_eV": -5.02, "lower_mark_eV": -5.0, "upper_mark_eV": -5.0}, "Y 4d": {"electrons_per_atom": 1.8, "centre_eV": null, "lower_mark_eV": null, "upper_mark_eV": -1.1}, "Te 5s": {"electrons_per_atom": 1.7, "centre_eV": -9.96, "lower_mark_eV": -10.7, "upper_mark_eV": -9.6}, "Te 5p": {"electrons_per_atom": 4.8, "centre_eV": -1.58, "lower_mark_eV": -2.7, "upper_mark_eV": -0.6}}, "shares_within_0.3_eV_of_the_valence_band_top_percent": {"Te 5p": 92, "Gd 4f": 2, "Gd 5d": 2, "Y 4d": 2, "the rest": 2}, "shares_within_0.3_eV_of_the_conduction_band_bottom_percent": {"Gd 4f": 39, "Gd 5d": 33, "Y 4d": 14, "Te 5p": 4, "the rest": 10}, "shares_of_the_highest_filled_state_percent": {"Te 5p": 97, "Gd 4f": 2, "the rest": 1}, "shares_of_the_lowest_empty_state_percent": {"Gd 5d": 47, "Y 4d": 31, "Te 5p": 5, "the rest": 17}}, "ground_state": {"method": "r²SCAN+rVV10", "program": "our DFT code", "energy_above_hull_meV_per_atom": 3, "magnetic_order": "antiferromagnetic"}, "notes_on_the_results": {"notes": ["Part of Gd 5d lies far down, among the s bands, which pull its lower mark down to −8.8 eV, and can pull its centre too, which comes out at −2.35 eV, so neither is given as a value.", "Part of Y 4d lies far down, among the s bands, which pull its lower mark down to −8.4 eV, and can pull its centre too, which comes out at −2.28 eV, so neither is given as a value.", "The highest energy at which Rb 4p holds most of the states is −10.99 eV, and the next band begins 0.30 eV above that."]}, "run_times": {"this_property": ["Our DFT code, r²SCAN+rVV10 single point with density of states (16 atoms, 72 k-points, 364-point k-mesh for the density of states, spin-polarised): 55 s on 16 vCPUs (AMD EPYC)."]}}